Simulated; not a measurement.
{"formula": "MnCoPd6", "space_group": "P4/mmm", "property": "relaxed structure and formation energy", "method": {"name": "r²SCAN", "program": "dft", "known_error": "On magnetic metals in our tests, it missed measured formation enthalpies by 0.08 eV per atom and volumes by 2% on average. Its competing phases and elements may have used any of our builds. Put on one zero, their energies agreed within 0.13 meV per atom in nine of ten, but about one magnetic run in fifty ended in another state."}, "notes": ["A learned potential took the relaxation's first steps, and DFT finished it. No distortion of lower symmetry was looked for, except any that an order of spins or orbitals brings, so the crystal may be unstable against one.", "The hull is built from a list of measured and predicted phases of these elements, in the same method. Most of those were relaxed by a learned potential and then loosely by DFT, which in a few left the potential's cell as it was.", "In our tests the cohesive energies of 22 transition metals missed by 0.4 eV per atom on average, and a compound carries its elements' errors in proportion.", "The states at the Fermi level are averaged over about 0.1 eV.", "A label such as Pd1 counts that element's sites, in the structure's order.", "Our list of phases has no other structure of this formula, so none was compared.", "r²SCAN puts the magnetic metals Cr, Fe and Co too low in energy beside many of their compounds, so one that has been made can seem unstable, most of all where that element is among its competing phases. In our tests, the formation energies of CoSb, Co₂P, Zr₂Co, HfCo₂, FeGe, FeSi and Cr₃Si lay about 0.1 to 0.2 eV per atom above measured ones, but those of Pt's alloys with Cr or Fe (CrPt₃, FePt, FePt₃ and Fe₃Pt) lay about as far below.", "r²SCAN can give a metal moments that are too large, or that the real one lacks, and can choose the wrong order."], "structure": {"cell": {"a": 3.858, "c": 7.802}, "sites": [["Mn", "1a", 0, 0, 0], ["Co", "1b", 0, 0, 0.5], ["Pd", "1c", 0.5, 0.5, 0], ["Pd", "1d", 0.5, 0.5, 0.5], ["Pd", "4i", 0, 0.5, 0.2539]], "relaxed_in": "r²SCAN", "before_relaxation": {"source": "a calculated one from the Alexandria database", "space_group": "P4/mmm", "cell": {"a": 3.888, "c": 7.821}, "sites": [["Mn", "1a", 0, 0, 0], ["Co", "1b", 0, 0, 0.5], ["Pd", "1c", 0.5, 0.5, 0], ["Pd", "1d", 0.5, 0.5, 0.5], ["Pd", "4i", 0, 0.5, 0.2541]]}}, "values": {"formation_energy_eV_per_atom": -0.179, "energy_above_hull_meV_per_atom": 22, "cohesive_energy_eV_per_atom": 4.25, "band_gap_eV": 0.0, "states_at_fermi_level_per_eV_per_atom": 0.82, "unenhanced_sommerfeld_coefficient_mJ_per_K2_per_mol_of_atoms": 1.93, "density_g_per_cm3": 10.76, "volume_Å3_per_atom": 14.51, "magnetic_order": "ferromagnetic", "kind_of_order_is_decided_in_this_method": true, "net_moment_μB_per_formula_unit": 8.21, "dimensions_of_bonding": 3, "is_polar": false, "nearest_neighbours_Å": {"Co–Pd": 2.72, "Pd–Pd": 2.72, "Mn–Pd": 2.73}, "neighbours": {"Mn": "12 Pd (4 at 2.73 and 8 at 2.76 Å) [cuboctahedron]", "Co": "12 Pd (8 at 2.72 and 4 at 2.73 Å) [cuboctahedron]", "Pd1": "4 Mn at 2.73 Å and 8 Pd at 2.76 Å [cuboctahedron]", "Pd2": "8 Pd at 2.72 Å and 4 Co at 2.73 Å [cuboctahedron]", "Pd3": "2 Co at 2.72 Å, 8 Pd (2 at 2.72, 4 at 2.73 and 2 at 2.76 Å) and 2 Mn at 2.76 Å [cuboctahedron]"}, "shortest_distances_of_other_pairs_Å": {"Mn–Mn": 3.86, "Co–Co": 3.86, "Mn–Co": 3.9}, "lowest_mixture_of_other_formulas": [{"formula": "MnPd5", "space_group": "Cmmm", "share_of_atoms": 0.75, "formation_energy_eV_per_atom": -0.261, "structure_is_by_analogy": true}, {"formula": "CoPd2", "space_group": "I4/mmm", "share_of_atoms": 0.188, "formation_energy_eV_per_atom": -0.025, "structure_is_from": "Alexandria"}, {"formula": "Co", "share_of_atoms": 0.062}], "energy_above_that_mixture_meV_per_atom": 22}, "notes_on_the_results": {"notes": ["The formation energy is relative to antiferromagnetic δ-Mn (lower in r²SCAN than its usual form), ferromagnetic fcc Co (lower in r²SCAN than its usual form) and fcc Pd (ferromagnetic in r²SCAN, unlike the real metal; the moments lower that metal by about 10 meV per Pd atom).", "The relaxed crystal is itself among the listed phases, one built by analogy with a form of MnFePd₆."]}, "run_times": {"relaxation_and_ground_state": ["The learned potential PET-OMat, first guess at the structure, which DFT may not use (8 atoms): 10 s on 4 vCPUs (Intel Xeon).", "r²SCAN single point, 13 runs (spin-polarised): from 8 s (8 atoms, 294 k-points, light settings) to 48 s (8 atoms, 810 k-points) on 4 vCPUs (AMD EPYC), summing to 4.1 min.", "r²SCAN single point, 7 runs (spin-polarised): from 16 s (16 atoms, 192 k-points, light settings) to 47 s (32 atoms, 96 k-points, light settings) on 16 vCPUs (AMD EPYC), summing to 3.0 min.", "r²SCAN relaxation (8 atoms, 384 k-points, spin-polarised, 4 steps): 15 s on 16 vCPUs (AMD EPYC).", "r²SCAN single point, 2 runs (spin-polarised): 48 s (32 atoms, 100 k-points, light settings) and 2.1 min (16 atoms, 392 k-points) on 16 vCPUs (AMD EPYC).", "r²SCAN single point (16 atoms, 147 k-points, spin-polarised, light settings): 84 s on 4 vCPUs (AMD EPYC).", "r²SCAN single point with band energies (8 atoms, 784 k-points, bands at 175 k-points, spin-polarised): 17 s on 16 vCPUs (AMD EPYC).", "Together these used 2.1 vCPU-hours."]}}